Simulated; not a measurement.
{"formula": "YMg2Cr3S8", "space_group": "R-3m", "property": "Bader charges", "method": {"name": "r²SCAN, with Bader's analysis of the density", "program": "our DFT code", "known_error": "In our tests on over 100 crystals, our DFT code's and VASP's mean charges of an element differed by 0.01 e in the median, and by about 0.3 e at most, in perchlorates, where our DFT code's match a calculation with all the electrons."}, "notes": ["Sites are numbered by element in the order of the structure's list, and are given only where an element's atoms differ by 0.05 e or more.", "A Bader charge is not an oxidation state: in a salt it's usually smaller, and in an alloy it also counts how the atoms share the space.", "Our own script averages the atoms' charges, and gives any maximum of the density on a bond between two like atoms of a non-metal or metalloid to those atoms.", "The remaining notes are on the crystal's structure and ground state.", "r²SCAN can choose the wrong magnetic order, or give one to a crystal that really has none."], "caution": "The crystal's structure or ground state is in some doubt; see the notes after the results.", "values": {"mean_charges_e": {"Y": 2.03, "Mg": 1.68, "Cr": 1.44, "S": -1.22}, "charges_of_unlike_sites_e": {"S1": -1.15, "S2": -1.24}, "mean_basin_volumes_Å3": {"Y": 13.8, "Mg": 6.6, "Cr": 10.0, "S": 28.3}}, "structure": {"cell": {"a": 7.322, "c": 18.297}, "sites": [["Y", "3a", 0, 0, 0], ["Mg", "6c", 0, 0, 0.3755], ["Cr", "9d", 0.5, 0, 0.5], ["S", "6c", 0, 0, 0.2374], ["S", "18h", 0.1587, 0.8413, 0.0961]], "relaxed_in": "r²SCAN", "starting_structure": "a calculated one from the Materials Project"}, "ground_state": {"method": "r²SCAN", "program": "our DFT code", "energy_above_hull_meV_per_atom": 53, "magnetic_order": "antiferromagnetic"}, "notes_on_the_results": {"notes": ["The remaining notes are on the crystal's structure and ground state.", "Without a U, the gap in r²SCAN of a compound with moments on an open d shell can be several times too narrow."]}, "run_times": {"this_property": ["Our DFT code, r²SCAN single point with Bader charges (28 atoms, 75 k-points, spin-polarised): 26 s on 16 vCPUs (AMD EPYC)."]}}